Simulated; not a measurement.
{"material": "amorphous SiO₂/largely crystalline HfO₂ with an oxide layer of 75% Y and 25% Nb", "family": "dipole layers between amorphous silica and largely crystalline hafnia", "design": {"dopant": "Nb", "codopant": "Y", "share": 75}, "added_cations_1e14_per_cm2": {"Nb": 1.81, "Y": 5.44}, "method": "Learned potentials made this structure. NEP89 quenched the two films, and PET-MAD relaxed them, and then, with every mass set to 25 u, melted the middle of the stack at 5000 K, held it at 3200 K for 4.5 ps, cooled it to 1400 K in 9 ps and then to 100 K, and relaxed it. r²SCAN at 500 eV (PAW, Γ point, dipole correction) then relaxed it for up to 12 steps, towards 0.12 eV/Å. Atoms tagged 0 stayed where the potentials put them, and those tagged 2 moved as one body. The undoped stacks' and crystalline oxides' values were calculated beforehand in the DFT code, with the same PAW files. A threshold shift is the vacuum step of a blank, which is the same stack with a layer of HfO₂, less this stack's.", "check_against_measurements": "This method missed its check: for six elements, differences between mean shifts were 0.32 V off, where 0.25 was allowed and predicting no change gives 0.44. That supports a large change's direction, and not its size. The other quantities are unchecked. No measured shift was compared for Nb. Measured with Y alone, in other stacks: −0.14 V for 0.1 nm of its oxide, and −0.22 V for 0.7 nm (Zheng et al., IEEE Transactions on Electron Devices, 2022).", "limits": "There is no silicon channel, gate metal or fixed charge, and the layer was put at the interface by hand. The potentials have no explicit long-range electrostatics. PET-MAD's energies favour large dipoles more than r²SCAN's do, so it probably exaggerates differences between layers. The slab's free faces can set its gap. The melt's height is fixed by an assumed volume for each oxide, which the added thickness mostly repeats.", "note": "This is one small glass. Its step scatters from glass to glass by 0.6 to 1.2 V, depending on the layer, so only the mean of many is a prediction. A state's shares are as the DFT code divides it among the atoms, and another division would give other shares.", "zero_of_the_shifts": "The blank only adds HfO₂ to HfO₂, which should shift nothing, yet its vacuum step lies 0.26 ± 0.05 V from that of the stack with no layer, for an unknown cause. So the zero of these shifts is unsure by about that much, and those from the blank were mostly more negative than the measured ones.", "threshold_shift_of_all_cells_V": {"mean": -0.374, "standard_error": 0.071, "cells": 128, "mean_from_the_stack_with_no_layer": -0.109}, "r2SCAN": {"vacuum_step_hafnia_less_silica_eV": -1.376, "slab_gap_eV": 3.648, "highest_filled_state_shares": {"O": 0.96, "Si": 0.0, "Hf": 0.03, "Y": 0.02, "Nb": 0.0}, "lowest_empty_state_shares": {"O": 0.33, "Si": 0.0, "Hf": 0.04, "Y": 0.04, "Nb": 0.59}, "threshold_shift_V": -0.216, "largest_force_left_eV_per_angstrom": 0.193, "dopants": {"Nb": {"effective_coordination_number": 4.93, "oxygen_bond_angstrom": 1.954, "share_of_its_oxygens_on_Si": 0.08, "share_of_its_oxygens_on_Hf": 0.75}, "Y": {"effective_coordination_number": 4.59, "oxygen_bond_angstrom": 2.219, "share_of_its_oxygens_on_Si": 0.43, "share_of_its_oxygens_on_Hf": 0.57}}, "Si_O_Si_bridges": 43, "oxygens_on_one_Si": 10, "O_O_bonds": 0}, "structure_from_the_learned_potentials": {"cell_angstrom": [10.5, 10.5, 29.0], "elements": "O O O Si O Si O Si O O O Si Si O Si O Si O O Si O O O Si Si O O O Si Si O Si O Si O Si O Si O Si O O Si O Si O O O O Si O O O O O O O O O O Si O Si O Si O O O O O Si O O O O O Hf O Hf Hf Hf Hf O O O O Hf O O Hf O O Hf O O Hf O O Hf O O O Hf O O O O Hf O Hf Hf O O O Hf O Hf O Hf O Hf O O Hf O O O O O O O O O O Hf Hf O Hf O Hf O O Hf O Y O Y O O O O O O O Y O O Nb O O Y Nb O Y Y O", "tags": "0001011001011100000101101101110001101010100110110100101011000011010100011111211122112121222222122211211121212212221112121112222121121121221221121111111111111111111111", "positions_angstrom": [[5.747, 2.725, 7.537], [1.735, 3.892, 5.568], [0.318, 4.396, 7.715], [6.183, 3.176, 9.066], [6.294, 5.914, 7.397], [4.165, 3.888, 11.245], [1.066, 3.855, 10.044], [0.259, 4.372, 6.088], [9.318, 0.576, 5.307], [8.309, 4.726, 12.112], [5.131, 6.697, 5.301], [2.026, 9.148, 11.488], [0.425, 5.05, 9.189], [2.857, 2.891, 11.482], [8.843, 1.992, 5.967], [10.344, 5.91, 5.684], [7.461, 5.685, 8.499], [9.013, 8.357, 5.947], [1.593, 8.544, 7.671], [5.236, 9.517, 11.45], [6.5, 4.325, 5.346], [5.548, 9.084, 9.9], [9.348, 10.464, 12.367], [5.953, 2.95, 5.948], [1.692, 7.852, 9.112], [6.003, 8.647, 12.589], [3.918, 0.04, 8.534], [9.719, 5.613, 10.071], [1.333, 3.427, 11.571], [4.307, 8.955, 8.863], [9.634, 3.344, 5.477], [9.035, 6.769, 6.149], [1.346, 0.962, 8.339], [6.297, 1.988, 11.78], [6.195, 2.201, 15.485], [6.416, 5.857, 5.768], [0.954, 8.644, 10.314], [2.049, 9.017, 6.188], [7.4, 2.016, 13.011], [10.226, 0.905, 8.37], [7.31, 6.323, 9.987], [4.352, 7.884, 7.64], [3.193, 3.701, 6.297], [1.449, 6.292, 9.004], [8.502, 5.995, 11.123], [0.735, 9.336, 5.331], [3.183, 8.122, 9.699], [3.722, 5.33, 11.746], [9.304, 1.963, 7.536], [7.272, 1.388, 14.628], [8.743, 6.346, 7.721], [9.842, 10.011, 7.643], [0.981, 4.501, 12.73], [4.4, 3.028, 5.384], [8.778, 7.3, 12.007], [3.531, 5.275, 6.778], [4.837, 3.853, 9.725], [5.302, 3.185, 12.169], [7.236, 1.981, 5.632], [2.794, 10.474, 6.296], [9.833, 9.723, 6.043], [7.792, 6.409, 5.193], [10.398, 0.728, 11.47], [0.147, 2.298, 11.961], [3.943, 6.858, 6.404], [9.884, 0.87, 9.941], [7.516, 4.09, 8.816], [0.674, 5.622, 17.792], [2.828, 7.73, 5.59], [3.059, 2.506, 7.419], [2.815, 0.906, 7.648], [5.625, 0.533, 11.811], [4.098, 10.322, 18.615], [3.57, 5.251, 17.431], [5.515, 8.557, 16.358], [0.328, 8.153, 18.167], [0.373, 5.626, 23.376], [10.105, 8.538, 15.008], [9.253, 4.59, 17.518], [0.202, 1.651, 19.616], [2.124, 8.29, 22.272], [7.372, 5.626, 23.376], [10.314, 0.717, 17.547], [5.621, 8.112, 20.145], [7.373, 6.879, 21.793], [5.602, 2.354, 20.11], [9.122, 8.29, 22.274], [7.647, 3.282, 18.043], [7.37, 4.155, 21.988], [5.619, 3.039, 22.278], [0.371, 9.405, 21.989], [9.12, 4.478, 23.804], [7.373, 0.374, 23.382], [7.37, 1.628, 21.801], [0.826, 1.162, 14.718], [0.372, 0.373, 23.383], [5.626, 9.727, 23.804], [2.122, 4.476, 23.806], [2.123, 4.017, 18.156], [2.063, 2.797, 20.06], [7.375, 9.407, 21.985], [5.691, 5.539, 19.49], [7.36, 6.672, 19.733], [6.958, 10.268, 14.522], [5.617, 1.671, 23.755], [3.625, 9.46, 11.674], [2.12, 6.919, 23.744], [0.374, 6.679, 19.632], [5.622, 6.921, 23.746], [3.871, 5.626, 23.374], [4.524, 6.673, 16.359], [3.868, 4.153, 21.986], [9.12, 9.725, 23.807], [9.123, 1.669, 23.755], [2.317, 9.165, 18.38], [9.165, 8.005, 20.19], [5.717, 9.126, 18.306], [2.119, 1.666, 23.757], [5.165, 9.128, 14.448], [5.619, 4.48, 23.8], [3.7, 1.533, 19.653], [9.04, 5.606, 19.33], [1.415, 6.255, 15.184], [2.12, 3.036, 22.281], [0.372, 6.878, 21.791], [3.872, 6.879, 21.791], [2.124, 9.724, 23.802], [9.107, 0.452, 19.909], [9.124, 6.919, 23.748], [1.801, 0.333, 19.401], [2.128, 8.014, 20.078], [0.372, 1.626, 21.799], [2.182, 5.453, 19.798], [4.116, 7.253, 14.492], [9.12, 3.038, 22.28], [3.929, 6.444, 19.73], [3.869, 1.627, 21.799], [5.625, 8.29, 22.272], [9.16, 6.339, 16.41], [3.874, 0.373, 23.382], [3.876, 9.406, 21.988], [9.117, 2.909, 20.262], [7.51, 1.848, 19.612], [0.372, 4.153, 21.989], [2.466, 6.189, 13.232], [8.807, 1.649, 15.033], [1.665, 9.738, 14.495], [6.013, 5.502, 16.263], [1.797, 2.896, 16.454], [1.978, 8.765, 16.438], [6.737, 2.135, 10.204], [1.385, 0.119, 11.795], [1.724, 8.193, 12.768], [3.72, 10.286, 14.493], [9.335, 3.487, 13.465], [9.808, 3.791, 15.708], [3.823, 2.753, 18.146], [0.296, 7.228, 16.219], [6.964, 0.189, 18.454], [0.101, 3.184, 18.234], [5.64, 3.557, 17.069], [0.169, 2.038, 16.164], [3.946, 7.741, 18.169], [8.484, 8.858, 13.346], [8.995, 9.476, 18.424], [7.384, 7.93, 18.203]]}, "structure_after_r2SCAN": {"cell_angstrom": [10.5, 10.5, 29.0], "elements": "O O O Si O Si O Si O O O Si Si O Si O Si O O Si O O O Si Si O O O Si Si O Si O Si O Si O Si O Si O O Si O Si O O O O Si O O O O O O O O O O Si O Si O Si O O O O O Si O O O O O Hf O Hf Hf Hf Hf O O O O Hf O O Hf O O Hf O O Hf O O Hf O O O Hf O O O O Hf O Hf Hf O O O Hf O Hf O Hf O Hf O O Hf O O O O O O O O O O Hf Hf O Hf O Hf O O Hf O Y O Y O O O O O O O Y O O Nb O O Y Nb O Y Y O", "tags": "0001011001011100000101101101110001101010100110110100101011000011010100011111211122112121222222122211211121212212221112121112222121121121221221121111111111111111111111", "positions_angstrom": [[5.747, 2.725, 7.537], [1.735, 3.892, 5.568], [0.318, 4.396, 7.715], [6.174, 3.186, 9.073], [6.294, 5.914, 7.397], [4.143, 3.893, 11.274], [1.125, 3.921, 10.032], [0.259, 4.372, 6.088], [9.318, 0.576, 5.307], [8.158, 4.861, 12.13], [5.131, 6.697, 5.301], [1.998, 9.318, 11.44], [0.374, 5.059, 9.188], [2.822, 2.914, 11.542], [8.843, 1.992, 5.967], [10.344, 5.91, 5.684], [7.461, 5.685, 8.499], [9.013, 8.357, 5.947], [1.593, 8.544, 7.671], [5.212, 9.582, 11.378], [6.5, 4.325, 5.346], [5.56, 9.111, 9.856], [9.284, 10.552, 12.387], [5.953, 2.95, 5.948], [1.688, 7.904, 9.123], [5.9, 8.67, 12.524], [3.918, 0.04, 8.534], [9.616, 5.502, 10.071], [1.306, 3.482, 11.566], [4.292, 8.943, 8.86], [9.634, 3.344, 5.477], [9.035, 6.769, 6.149], [1.346, 0.962, 8.339], [6.316, 2.031, 11.803], [5.978, 2.278, 15.346], [6.416, 5.857, 5.768], [0.993, 8.875, 10.208], [2.049, 9.017, 6.188], [7.416, 2.068, 13.056], [10.226, 0.905, 8.37], [7.252, 6.367, 9.953], [4.352, 7.884, 7.64], [3.193, 3.701, 6.297], [1.3, 6.376, 9.082], [8.434, 6.058, 11.084], [0.735, 9.336, 5.331], [3.2, 8.047, 9.694], [3.694, 5.341, 11.757], [9.304, 1.963, 7.536], [7.139, 1.421, 14.664], [8.743, 6.346, 7.721], [9.842, 10.011, 7.643], [0.896, 4.572, 12.696], [4.4, 3.028, 5.384], [8.785, 7.395, 11.884], [3.531, 5.275, 6.778], [4.821, 3.831, 9.75], [5.284, 3.192, 12.198], [7.236, 1.981, 5.632], [2.794, 10.474, 6.296], [9.833, 9.723, 6.043], [7.792, 6.409, 5.193], [10.322, 0.812, 11.467], [0.061, 2.397, 11.887], [3.943, 6.858, 6.404], [9.845, 0.886, 9.93], [7.516, 4.09, 8.816], [0.292, 5.805, 17.657], [2.828, 7.73, 5.59], [3.059, 2.506, 7.419], [2.815, 0.906, 7.648], [5.684, 0.559, 11.808], [3.703, 10.68, 18.343], [3.055, 5.718, 17.69], [5.036, 8.718, 16.229], [-0.042, 8.34, 17.919], [-0.012, 5.927, 23.201], [9.997, 8.583, 14.796], [8.91, 4.791, 17.336], [-0.12, 1.854, 19.498], [1.739, 8.591, 22.096], [6.987, 5.928, 23.201], [10.415, 0.762, 17.487], [5.323, 8.501, 19.972], [6.989, 7.18, 21.617], [5.242, 2.644, 19.931], [8.738, 8.591, 22.099], [7.242, 3.58, 17.834], [6.986, 4.456, 21.813], [5.235, 3.34, 22.103], [-0.013, 9.706, 21.813], [8.736, 4.78, 23.628], [6.989, 0.675, 23.207], [6.986, 1.929, 21.625], [0.632, 1.415, 14.6], [-0.012, 0.674, 23.207], [5.242, 10.028, 23.628], [1.738, 4.778, 23.63], [1.731, 4.27, 18.09], [1.71, 3.092, 19.883], [6.99, 9.709, 21.81], [5.283, 5.901, 19.414], [6.942, 6.997, 19.55], [6.798, 10.319, 14.474], [5.232, 1.972, 23.579], [3.587, 9.666, 11.493], [1.736, 7.22, 23.568], [-0.043, 6.925, 19.492], [5.237, 7.223, 23.57], [3.486, 5.927, 23.199], [3.741, 7.008, 16.204], [3.484, 4.454, 21.81], [8.736, 10.026, 23.631], [8.739, 1.97, 23.579], [1.913, 9.531, 18.265], [8.794, 8.316, 19.993], [5.321, 9.409, 18.132], [1.735, 1.968, 23.581], [4.932, 9.287, 14.324], [5.235, 4.782, 23.625], [3.363, 1.826, 19.487], [8.614, 5.908, 19.083], [1.604, 6.483, 15.306], [1.735, 3.337, 22.106], [-0.013, 7.179, 21.615], [3.488, 7.18, 21.615], [1.74, 10.025, 23.626], [8.743, 0.728, 19.648], [8.74, 7.221, 23.573], [1.542, 0.594, 19.524], [1.691, 8.305, 19.893], [-0.013, 1.927, 21.624], [1.648, 5.72, 19.807], [3.844, 7.543, 14.242], [8.736, 3.339, 22.104], [3.432, 6.699, 19.535], [3.484, 1.928, 21.623], [5.24, 8.591, 22.096], [8.961, 6.494, 16.118], [3.49, 0.675, 23.206], [3.492, 9.707, 21.812], [8.755, 3.174, 20.08], [7.144, 2.138, 19.421], [-0.012, 4.454, 21.813], [2.372, 6.303, 13.123], [8.59, 1.537, 15.344], [1.453, 9.943, 14.346], [5.079, 5.65, 16.002], [1.47, 3.277, 16.298], [1.752, 8.958, 16.299], [6.763, 2.182, 10.233], [1.318, 0.249, 11.838], [1.67, 8.318, 12.659], [3.502, 10.478, 14.284], [9.254, 3.611, 13.363], [9.459, 3.896, 15.552], [3.458, 3.06, 17.964], [0.132, 7.374, 16.112], [6.587, 0.478, 18.263], [-0.294, 3.326, 18.053], [5.259, 3.705, 16.794], [-0.05, 2.188, 16.1], [3.522, 8.129, 18.096], [8.308, 8.906, 13.234], [8.631, 9.72, 18.194], [7.008, 8.221, 17.974]]}, "run_times": ["melt and quench of 2 cells with the learned potential PET-MAD, 64 runs (166 atoms): 2,129 to 5,341 s each on 4 vCPUs (AMD EPYC, Intel Xeon).", "r²SCAN relaxation, 128 runs (166 atoms): 112 to 781 s each on 16 vCPUs (AMD EPYC, Intel Xeon).", "HSE06 single point, 4 runs (166 atoms): 390 to 720 s each on 16 vCPUs (AMD EPYC, Intel Xeon)."]}